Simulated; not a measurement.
{"formula": "Cu2MgSnTe4", "space_group": "I-4", "property": "spin–orbit splittings at the band edges", "method": {"name": "r²SCAN with spin–orbit coupling", "program": "dft", "known_error": "In our tests on 11 semiconductors with no atom heavier than tellurium, r²SCAN's split-off energies were typically 5% under the measured ones (in Carrier and Wei, arXiv:cond-mat/0403409), while its gaps are usually too narrow, and its spin splittings have had only one test against measurement (Sakano et al., arXiv:1205.3005)."}, "notes": ["The bands, and so the gap, were made self-consistent with spin–orbit coupling, with no atom moved.", "Coordinates of k are in the reciprocal axes of the conventional cell.", "The remaining notes are on the crystal's structure and ground state.", "The ground state's two gaps alone don't show whether spin–orbit coupling has inverted the bands.", "r²SCAN+rVV10 puts Cu's and Ag's filled d levels too high, so such a compound's gap is typically 0.6 to 1.1 eV too narrow, and can close.", "With spin–orbit coupling a gap in r²SCAN+rVV10 is usually too narrow, unless the bands are inverted, so it needn't be nearer the real one than the gap without."], "caution": "Some of these results are doubtful; see the notes after them.", "structure": {"cell": {"a": 6.178, "c": 12.358}, "sites": [["Cu", "2a", 0, 0, 0], ["Cu", "2c", 0, 0.5, 0.25], ["Mg", "2b", 0, 0, 0.5], ["Sn", "2d", 0, 0.5, 0.75], ["Te", "8g", 0.2196, 0.2509, 0.1233]], "relaxed_in": "r²SCAN+rVV10", "starting_structure": "a calculated one from the Open Quantum Materials Database"}, "values": {"r²SCAN_gap_without_the_coupling_eV": 0.22, "r²SCAN_gap_with_the_coupling_eV": 0.07, "valence_top_at": "Γ", "conduction_bottom_at": "near k = (0.49, 0.5, 0.01)", "valence_spin_splitting_meV": 0, "valence_spin_splitting_coefficient_α_eV_Å": 0.21, "conduction_spin_splitting_meV": 11, "conduction_spin_splitting_coefficient_α_eV_Å": 0.57}, "ground_state": {"method": "r²SCAN+rVV10", "program": "dft", "energy_above_hull_meV_per_atom": 30, "magnetic_order": "none"}, "notes_on_the_results": {"notes": ["In so narrow a gap the coupling may have inverted the bands, which this calculation doesn't check.", "r²SCAN's gap with the coupling, 0.07 eV, is well under HSE06's with spin–orbit coupling, 0.50, which can make the spin splittings many times too large.", "Without the coupling, the valence edge at Γ has three levels within 23 meV. With it, the second pair of levels there lies 20 meV lower than the first, and the third 513 meV lower. The closest fit to one threefold level has a split-off energy of 503 meV. That doesn't count as a value, since the coupling may have carried them past the other edge.", "Without the coupling, the conduction edge isn't a threefold level that lies clear of the other bands, so it gets no split-off energy.", "Spins at the valence edge: the band's two branches lie within 1 meV of each other. Near Γ they part by 2αk, with a linear coefficient α of 0.21 eV Å across [0 0 1] and next to nothing along it. The two branches carry next to no spin. What they have is about 3% of a full spin, and its share on one axis, 50%, doesn't count.", "Spins at the conduction edge: the band's two branches lie 11 meV apart. The edge lies 0.012 Å⁻¹ from the zone-boundary point k = (0.5, 0.5, 0), where time reversal makes them meet, and 2.7 meV lower than the band there. Near that point they part by 2αk, with a linear coefficient α of 0.57 eV Å along [3 2 0], 0.36 along [0 0 1], and 0.06 at right angles to both. The spins mix Rashba's pattern with a radial one. Their component along any one axis makes up at most 70% of their squared length, with each direction of k weighted by its splitting squared. By the same measure, Rashba's pattern makes up 43%. The points that are equivalent to it, or nearly, have other axes, and over them all the share is 35%."]}, "run_times": {"this_property": ["r²SCAN single point, 2 runs (8 atoms): 8 s (36 k-points) and 13 s (144 k-points) on 4 vCPUs (AMD EPYC).", "r²SCAN single point with band energies, 3 runs (8 atoms, 5×5×5 k-mesh): from 11 s (bands at 3 k-points) to 29 s (bands at 80 k-points) on 4 vCPUs (AMD EPYC), summing to 53 s.", "r²SCAN+SOC single point with band energies (8 atoms, 75 k-points, with a search for the band edges over many further k-points): 41 s on 16 vCPUs (AMD EPYC).", "Together these used 16 vCPU-minutes."]}}